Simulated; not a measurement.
{"material": "amorphous Sn₆₆Zn₁₅Ga₁₂Ge₇ oxide", "family": "amorphous oxide semiconductors", "design": {"base": "Sn", "second": "Zn", "second_percent": 15, "third": "Ga", "third_percent": 12, "fourth": "Ge", "fourth_percent": 7}, "nominal_atomic_percent": {"Ga": 4.3, "Ge": 2.51, "O": 64.16, "Sn": 23.66, "Zn": 5.38}, "method": "One cell of this glass, which learned potentials quenched from the melt and DFT then relaxed. One cell's values scatter about the glass's. Springs kept the hot anions from pairing. So fast a quench leaves more disorder than a real glass has, and the composition may really crystallise or unmix. VASP then calculated the cells in r²SCAN+rVV10 at one k-point, without spin. A cell counts as relaxed if no force is over 0.15 eV/Å. A learned potential proposes how the ions follow a strain or a field, and directions in which it slides are pinned. That can leave one cell's modulus a fifth too high. The moduli are Voigt's averages, an upper bound. Neighbours are counted within 1.32 times the cation's usual distance to its three nearest anions, and their means are over the cations. The mean bond length averages each kind of bond's median. The formation energy is from the elements' crystals and molecules, whose runs had their own cutoff and k-meshes, with no correction. The electrons' responses are plain r²SCAN's. ε∞ is from our DFT code, by perturbation theory on a 3×3×3 mesh, with the cells as VASP had relaxed them. The ions' part of κ is VASP's, with Born charges from a finite field at one k-point. The spectrum is VASP's, of independent electrons on a 3×3×3 mesh, with the empty bands raised by HSE06's shift. Tauc's line is fitted where α is 30,000 to 200,000 per cm, and no gap is given where it ends well below the cells' lowest transitions. The index is at 633 nm, from our DFT code's ε∞, with that spectrum's dispersion.", "check_against_measurements": {"summary": "Against measurements on dense films and bulk glasses of oxides and oxynitrides, this method's mean error, and its root-mean-square error in a change, were: density 1% low and 5% (45 cases); Young's modulus 18% low and 21% (29 cases); index 1% high and 3% (34 cases); dielectric constant κ 3% low and 37% (76 cases); Tauc gap 13% low and 23% (31 cases, and 1 with no value). Over amorphous materials of all sorts, they were 1% high and 2% for 50 bond lengths, and 1% high and 13% for 53 coordination numbers. No formation energy or thermal conductivity was compared. Those cases had ε∞ from VASP's finite field at one k-point, so the index and κ with our DFT code's ε∞ haven't been compared with measurements.", "properties": {"density": {"bar": "met", "least_change_taken_as_resolved": "12%"}, "Young's modulus": {"bar": "missed, with an error in a change of 21% (23% among films), against a bar of 11% and 64% for predicting no change", "least_change_taken_as_resolved": "26%"}, "refractive index": {"bar": "missed, with an error in a change of 4.1% among films, against a bar of 3.5% and 19% for predicting no change", "least_change_taken_as_resolved": "7%"}, "dielectric constant κ": {"bar": "missed, with an error in a change of 37% (45% among films), against a bar of 15% and 90% for predicting no change", "least_change_taken_as_resolved": "57%"}, "mean bond length": {"bar": "missed, with an error in a change of 2.7% among films, against a bar of 2% and 22% for predicting no change", "least_change_taken_as_resolved": "4%"}, "mean coordination number": {"bar": "missed, with an error in a change of 13% (15% among films), against a bar of 10% and 69% for predicting no change", "least_change_taken_as_resolved": "17%"}}}, "atoms_in_the_cell": {"Ga": 4, "Ge": 3, "O": 63, "Sn": 23, "Zn": 5}, "density_g_per_cm3": 6.195, "youngs_modulus_gpa": 124.814, "mean_coordination": 5.371, "mean_bond_length_angstrom": 2.016, "formation_energy_ev_per_atom": -1.76, "static_dielectric_constant": 13.101, "refractive_index": 2.076, "bulk_modulus_gpa": 112.983, "shear_modulus_gpa": 47.426, "electronic_dielectric_constant": 4.114, "hse06_gap_between_levels_at_gamma_ev": 2.387, "failures": [], "structure_from_the_learned_potential": {"cubic_cell_side_angstrom": 10.714, "positions_angstrom": {"Ga": [[5.603, 5.63, 1.731], [10.481, 2.034, 3.28], [8.79, 10.478, 4.864], [4.646, 8.501, 6.381]], "Ge": [[8.523, 3.685, 9.134], [6.564, 8.834, 0.506], [6.259, 4.562, 4.762]], "O": [[6.261, 1.269, 0.807], [2.423, 8.893, 2.512], [0.723, 1.874, 9.301], [6.962, 4.185, 1.449], [2.302, 2.492, 3.765], [7.002, 7.702, 9.72], [9.61, 7.414, 0.444], [0.644, 9.669, 7.95], [2.15, 5.189, 3.698], [7.531, 2.709, 7.992], [7.182, 10.185, 4.031], [1.963, 4.272, 6.292], [3.699, 7.104, 8.844], [2.042, 4.448, 8.825], [4.946, 2.021, 6.298], [3.358, 9.441, 7.287], [6.864, 7.247, 1.572], [8.71, 2.511, 10.45], [4.101, 6.728, 2.344], [8.826, 2.027, 2.301], [5.044, 1.127, 3.573], [6.747, 3.061, 4.0], [7.414, 5.197, 8.984], [1.614, 8.172, 10.682], [10.354, 0.529, 4.391], [7.955, 1.294, 5.658], [6.121, 7.544, 7.249], [4.839, 8.828, 4.497], [7.409, 4.591, 6.047], [5.49, 9.617, 9.995], [0.284, 3.644, 2.3], [9.79, 4.078, 7.841], [6.068, 6.001, 3.739], [10.106, 3.369, 4.756], [10.379, 6.243, 5.567], [10.166, 1.699, 7.048], [4.477, 3.884, 2.045], [9.478, 4.831, 10.374], [4.511, 4.399, 5.079], [2.662, 10.701, 4.408], [5.049, 5.463, 10.603], [3.497, 0.575, 1.359], [8.031, 9.625, 0.928], [1.304, 7.174, 7.815], [10.466, 0.048, 10.575], [2.473, 2.764, 0.497], [6.022, 10.003, 6.671], [2.361, 5.239, 0.775], [8.276, 10.436, 8.815], [0.969, 8.983, 5.323], [4.587, 4.74, 8.076], [2.774, 10.637, 9.707], [5.48, 9.26, 1.99], [4.581, 2.426, 9.492], [10.187, 9.17, 2.452], [3.665, 6.897, 5.993], [9.075, 5.344, 2.833], [9.103, 7.594, 8.028], [2.19, 1.707, 6.736], [8.289, 7.792, 4.036], [8.996, 9.305, 6.261], [0.521, 6.74, 2.599], [0.874, 0.854, 2.178]], "Sn": [[1.567, 0.977, 0.299], [8.741, 3.049, 6.261], [3.961, 10.178, 2.987], [3.25, 2.823, 5.436], [8.988, 3.848, 1.422], [2.344, 8.727, 8.869], [2.769, 5.812, 7.412], [0.965, 3.048, 7.699], [6.467, 8.221, 3.486], [2.406, 3.778, 2.261], [2.26, 7.083, 1.578], [10.12, 0.407, 8.594], [9.28, 7.346, 2.412], [5.623, 6.338, 8.845], [10.574, 7.935, 6.573], [0.965, 9.92, 3.535], [8.754, 6.567, 9.656], [0.136, 5.171, 4.006], [6.091, 0.745, 5.261], [4.641, 0.629, 10.428], [3.551, 4.135, 10.119], [5.97, 2.545, 2.26], [7.519, 9.017, 7.672]], "Zn": [[8.315, 0.778, 0.732], [10.581, 9.044, 0.521], [5.613, 2.981, 7.882], [3.789, 6.169, 4.23], [2.03, 10.489, 6.309]]}}, "structure_relaxed_by_dft": {"cubic_cell_side_angstrom": 10.694, "positions_angstrom": {"Ga": [[5.597, 5.62, 1.721], [10.458, 2.029, 3.275], [8.78, 10.45, 4.855], [4.636, 8.489, 6.369]], "Ge": [[8.508, 3.671, 9.119], [6.552, 8.818, 0.499], [6.252, 4.571, 4.767]], "O": [[6.25, 1.262, 0.804], [2.416, 8.878, 2.506], [0.721, 1.881, 9.288], [6.95, 4.18, 1.434], [2.28, 2.485, 3.759], [6.993, 7.689, 9.696], [9.605, 7.389, 0.444], [0.634, 9.647, 7.945], [2.148, 5.178, 3.691], [7.512, 2.703, 7.969], [7.166, 10.155, 4.017], [1.945, 4.264, 6.267], [3.704, 7.103, 8.824], [2.038, 4.44, 8.807], [4.937, 2.012, 6.279], [3.349, 9.434, 7.276], [6.871, 7.224, 1.564], [8.704, 2.489, 10.431], [4.094, 6.722, 2.324], [8.785, 2.021, 2.314], [5.039, 1.129, 3.563], [6.747, 3.072, 3.999], [7.397, 5.185, 8.971], [1.621, 8.159, 10.661], [10.352, 0.53, 4.401], [7.939, 1.295, 5.641], [6.119, 7.511, 7.216], [4.827, 8.815, 4.485], [7.426, 4.615, 6.035], [5.482, 9.601, 9.958], [0.276, 3.639, 2.278], [9.776, 4.074, 7.826], [6.048, 6.009, 3.738], [10.089, 3.364, 4.746], [10.361, 6.227, 5.561], [10.145, 1.692, 7.027], [4.468, 3.87, 2.038], [9.466, 4.815, 10.362], [4.502, 4.391, 5.074], [2.661, 10.688, 4.407], [5.039, 5.455, 10.575], [3.492, 0.57, 1.355], [8.024, 9.596, 0.933], [1.304, 7.157, 7.798], [10.428, 0.057, 10.562], [2.464, 2.757, 0.496], [6.008, 9.982, 6.669], [2.353, 5.233, 0.768], [8.242, 10.425, 8.8], [0.961, 8.953, 5.309], [4.579, 4.731, 8.041], [2.768, 10.611, 9.689], [5.465, 9.23, 1.974], [4.567, 2.428, 9.475], [10.164, 9.158, 2.449], [3.657, 6.883, 5.977], [9.044, 5.333, 2.834], [9.095, 7.575, 8.026], [2.198, 1.706, 6.746], [8.282, 7.78, 4.048], [8.972, 9.284, 6.264], [0.518, 6.727, 2.602], [0.869, 0.853, 2.168]], "Sn": [[1.562, 0.975, 0.291], [8.72, 3.049, 6.244], [3.955, 10.155, 2.981], [3.243, 2.81, 5.423], [8.971, 3.84, 1.425], [2.341, 8.711, 8.849], [2.761, 5.797, 7.39], [0.96, 3.046, 7.682], [6.459, 8.2, 3.476], [2.398, 3.769, 2.256], [2.249, 7.071, 1.576], [10.089, 0.41, 8.579], [9.257, 7.335, 2.41], [5.615, 6.321, 8.819], [10.546, 7.915, 6.567], [0.965, 9.902, 3.532], [8.743, 6.546, 9.642], [0.134, 5.161, 3.997], [6.081, 0.735, 5.251], [4.631, 0.63, 10.401], [3.541, 4.133, 10.104], [5.969, 2.539, 2.261], [7.498, 8.991, 7.67]], "Zn": [[8.319, 0.765, 0.739], [10.563, 9.029, 0.517], [5.595, 2.971, 7.863], [3.787, 6.168, 4.214], [2.01, 10.475, 6.305]]}}, "run_times": ["r²SCAN response to a field in our DFT code, 4 runs (98 to 100 atoms): 28 to 42 s each on one H100."]}